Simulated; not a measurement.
{"formula": "Ti14TaNb", "space_group": "Amm2", "property": "orbital make-up of the electronic states", "method": {"name": "r²SCAN, with Löwdin's projections of the states", "program": "our DFT code", "known_error": "In our tests on 61 crystals, our DFT code and VASP agreed within 0.05 eV on a centre and 1 point on a share nine times in ten, but another choice of orbitals often changes a share by 10 to 60% of itself, and typically moves a centre by 0.1 eV, or by 0.3 for an early metal's d and 0.7 for a metal's p."}, "notes": ["Our DFT code projects the states on free atoms' orbitals, made orthogonal by Löwdin's method, and our own script averages over energy, so counts and shares are approximate.", "A shell's centre is the mean energy of the middle 80% of its filled states, over all its element's atoms, and its marks are the means around their 10% and 90% points. Its count includes its share of the bonds, so a formally empty shell has one too.", "Energies are from the Fermi level, and states are counted down to −17 eV. A shell may have gaps between its marks, so its centre is a mean and needn't be a level. Weight in a distant band can pull a mark far out, and the centre too.", "Densities of states are of both spins, and are converged to about 5%, except beside narrow peaks and in dips. Those at the Fermi level are averaged over about 0.1 eV, so beside a steep edge they take in its tail.", "The rest of the states lies in shells that aren't named, such as most elements' outer s, or in no orbital, as between the atoms. Most metals' empty p shells aren't projected on, so their neighbours' counts and shares take in part of that weight.", "These states are calculated without spin–orbit coupling, which would split Ta 5d.", "The remaining notes are on the crystal's structure and ground state.", "r²SCAN can give a metal moments that are too large, or that the real one lacks, and can choose the wrong order."], "values": {"filled_shells": {"Ti 3d": {"electrons_per_atom": 2.9, "centre_eV": -1.18, "lower_mark_eV": -2.5, "upper_mark_eV": -0.3}, "Ta 5d": {"electrons_per_atom": 4.2, "centre_eV": -1.68, "lower_mark_eV": -2.9, "upper_mark_eV": -0.5}, "Nb 4d": {"electrons_per_atom": 4.6, "centre_eV": -1.6, "lower_mark_eV": -2.9, "upper_mark_eV": -0.4}}, "states_at_the_fermi_level_per_eV_per_atom": 0.95, "mean_states_per_eV_per_atom_in_ranges_from_the_fermi_level": {"−1.5 to 0 eV": 1.41, "−0.3 to 0 eV": 1.21, "0 to 0.3 eV": 1.02, "0 to 1.5 eV": 1.21}, "shares_at_the_fermi_level_percent": {"Ti 3d": 78, "Nb 4d": 4, "Ta 5d": 4, "the rest": 14}, "states_at_the_fermi_level_per_eV_per_atom_of_its_element": {"Ti 3d": 0.84, "Ta 5d": 0.57, "Nb 4d": 0.64}}, "structure": {"cell": {"a": 9.103, "b": 9.238, "c": 6.654}, "sites": [["Ti", "2a", 0, 0, 0], ["Ti", "2a", 0, 0, 0.4201], ["Ti", "4c", 0.238, 0, 0.7038], ["Ti", "4c", 0.2693, 0, 0.1442], ["Ti", "4d", 0, 0.2174, 0.6986], ["Ti", "4e", 0.5, 0.239, 0.1592], ["Ti", "8f", 0.2462, 0.2258, 0.4255], ["Ta", "2b", 0.5, 0, 0.4285], ["Nb", "2b", 0.5, 0, 0.8804]], "relaxed_in": "r²SCAN", "starting_structure": "a calculated one from the Alexandria database"}, "ground_state": {"method": "r²SCAN", "program": "our DFT code", "energy_above_hull_meV_per_atom": 66, "magnetic_order": "antiferromagnetic"}, "notes_on_the_results": {"notes": ["Within 1.5 eV of the Fermi level the density of states, per eV and atom and averaged over about 0.1 eV, is highest (1.83) at −0.75 eV. It stays above half of that from −2.43 to +1.28 eV, which reaches beyond those 1.5 eV. Within 1.5 eV of the Fermi level it is lowest (0.81) at +1.40 eV."]}, "run_times": {"this_property": ["Our DFT code, r²SCAN single point with density of states (32 atoms, 96 k-points, 560-point k-mesh for the density of states, spin-polarised): 8.5 min on 16 vCPUs (AMD EPYC)."]}}